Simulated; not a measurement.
{"material": "amorphous Sn₇₉W₁₃Ga₈ oxide", "family": "amorphous oxide semiconductors", "design": {"base": "Sn", "second": "W", "second_percent": 13, "third": "Ga", "third_percent": 8, "fourth": null, "fourth_percent": 0}, "nominal_atomic_percent": {"Ga": 2.59, "O": 67.64, "Sn": 25.57, "W": 4.21}, "method": "One cell of this glass, which learned potentials quenched from the melt and DFT then relaxed. One cell's values scatter about the glass's. Springs kept the hot anions from pairing. So fast a quench leaves more disorder than a real glass has, and the composition may really crystallise or unmix. VASP then calculated the cells in r²SCAN+rVV10 at one k-point, without spin. A cell counts as relaxed if no force is over 0.15 eV/Å. A learned potential proposes how the ions follow a strain or a field, and directions in which it slides are pinned. That can leave one cell's modulus a fifth too high. The moduli are Voigt's averages, an upper bound. Neighbours are counted within 1.32 times the cation's usual distance to its three nearest anions, and their means are over the cations. The mean bond length averages each kind of bond's median. The formation energy is from the elements' crystals and molecules, whose runs had their own cutoff and k-meshes, with no correction. The electrons' responses are plain r²SCAN's. ε∞ is from our DFT code, by perturbation theory on a 3×3×3 mesh, with the cells as VASP had relaxed them. The ions' part of κ is VASP's, with Born charges from a finite field at one k-point. The spectrum is VASP's, of independent electrons on a 3×3×3 mesh, with the empty bands raised by HSE06's shift. Tauc's line is fitted where α is 30,000 to 200,000 per cm, and no gap is given where it ends well below the cells' lowest transitions. The index is at 633 nm, from our DFT code's ε∞, with that spectrum's dispersion.", "check_against_measurements": {"summary": "Against measurements on dense films and bulk glasses of oxides and oxynitrides, this method's mean error, and its root-mean-square error in a change, were: density 1% low and 5% (45 cases); Young's modulus 18% low and 21% (29 cases); index 1% high and 3% (34 cases); dielectric constant κ 3% low and 37% (76 cases); Tauc gap 13% low and 23% (31 cases, and 1 with no value). Over amorphous materials of all sorts, they were 1% high and 2% for 50 bond lengths, and 1% high and 13% for 53 coordination numbers. No formation energy or thermal conductivity was compared. Those cases had ε∞ from VASP's finite field at one k-point, so the index and κ with our DFT code's ε∞ haven't been compared with measurements.", "properties": {"density": {"bar": "met", "least_change_taken_as_resolved": "12%"}, "Young's modulus": {"bar": "missed, with an error in a change of 21% (23% among films), against a bar of 11% and 64% for predicting no change", "least_change_taken_as_resolved": "26%"}, "refractive index": {"bar": "missed, with an error in a change of 4.1% among films, against a bar of 3.5% and 19% for predicting no change", "least_change_taken_as_resolved": "7%"}, "dielectric constant κ": {"bar": "missed, with an error in a change of 37% (45% among films), against a bar of 15% and 90% for predicting no change", "least_change_taken_as_resolved": "57%"}, "mean bond length": {"bar": "missed, with an error in a change of 2.7% among films, against a bar of 2% and 22% for predicting no change", "least_change_taken_as_resolved": "4%"}, "mean coordination number": {"bar": "missed, with an error in a change of 13% (15% among films), against a bar of 10% and 69% for predicting no change", "least_change_taken_as_resolved": "17%"}}}, "atoms_in_the_cell": {"Ga": 2, "O": 67, "Sn": 26, "W": 4}, "density_g_per_cm3": 6.446, "youngs_modulus_gpa": 110.697, "mean_coordination": 5.594, "mean_bond_length_angstrom": 2.032, "formation_energy_ev_per_atom": -1.808, "static_dielectric_constant": 13.299, "refractive_index": 2.078, "tauc_gap_ev": 3.091, "bulk_modulus_gpa": 103.416, "shear_modulus_gpa": 41.88, "electronic_dielectric_constant": 4.126, "hse06_gap_between_levels_at_gamma_ev": 2.766, "failures": [], "structure_from_the_learned_potential": {"cubic_cell_side_angstrom": 10.934, "positions_angstrom": {"Ga": [[8.712, 5.155, 3.922], [1.459, 8.869, 0.578]], "O": [[10.578, 10.469, 5.291], [0.529, 7.346, 1.287], [9.547, 7.974, 5.759], [2.563, 3.269, 6.475], [9.138, 6.577, 8.099], [0.705, 3.023, 9.028], [2.871, 4.373, 9.52], [6.65, 8.273, 8.581], [9.309, 1.05, 9.617], [7.579, 4.088, 5.368], [10.883, 2.735, 0.734], [5.712, 2.381, 6.733], [10.733, 2.658, 6.222], [5.762, 7.725, 1.55], [3.018, 5.709, 2.96], [7.926, 3.708, 0.476], [3.178, 8.149, 1.471], [2.497, 0.108, 6.271], [4.019, 2.483, 4.563], [6.933, 1.284, 4.772], [4.769, 6.721, 10.293], [9.348, 9.58, 8.261], [3.507, 1.239, 8.546], [2.386, 10.456, 1.207], [2.574, 2.184, 0.199], [8.459, 1.301, 7.02], [8.149, 9.623, 4.169], [7.535, 1.397, 1.451], [6.81, 5.033, 8.701], [0.193, 9.67, 2.576], [10.886, 10.178, 10.893], [4.984, 9.739, 10.551], [3.785, 10.44, 3.46], [7.828, 9.752, 10.874], [4.805, 4.962, 5.025], [1.692, 4.83, 0.852], [1.618, 8.083, 9.831], [7.665, 6.524, 0.09], [9.629, 8.12, 10.245], [1.887, 9.29, 4.816], [9.034, 3.781, 8.319], [4.859, 4.597, 0.754], [4.354, 5.439, 7.687], [10.224, 5.553, 10.452], [5.572, 2.818, 9.994], [9.61, 1.054, 3.019], [0.36, 7.139, 4.013], [1.465, 1.49, 3.826], [8.789, 8.228, 2.323], [6.329, 3.413, 2.882], [2.162, 5.767, 5.784], [1.043, 4.107, 3.786], [7.222, 9.839, 6.452], [5.285, 8.037, 4.492], [4.967, 0.044, 6.101], [7.329, 6.255, 3.613], [3.885, 8.084, 6.687], [0.388, 0.32, 7.792], [7.058, 6.677, 6.401], [6.38, 0.45, 8.52], [0.674, 5.808, 7.836], [9.854, 5.509, 2.323], [9.231, 3.419, 3.453], [9.745, 5.311, 5.554], [4.905, 1.051, 0.909], [0.831, 8.412, 7.118], [6.235, 9.991, 2.524]], "Sn": [[2.929, 4.247, 4.543], [10.001, 8.817, 3.921], [5.08, 6.64, 6.112], [0.275, 6.656, 5.951], [6.9, 8.127, 3.23], [2.415, 4.856, 7.642], [1.773, 10.634, 3.161], [9.468, 6.974, 0.984], [4.16, 6.415, 1.347], [9.15, 2.587, 1.623], [8.226, 5.049, 6.941], [4.951, 4.802, 9.566], [5.954, 2.842, 1.076], [6.344, 8.113, 10.467], [7.657, 0.346, 3.179], [3.938, 9.45, 5.253], [0.062, 7.086, 9.243], [5.946, 3.158, 4.781], [10.742, 2.393, 4.322], [10.138, 2.058, 8.011], [8.387, 4.941, 9.909], [0.966, 5.792, 2.529], [4.393, 9.953, 1.555], [4.884, 0.818, 9.829], [8.139, 8.226, 7.299], [3.767, 1.652, 6.617]], "W": [[1.418, 3.356, 10.719], [9.352, 10.168, 9.996], [6.835, 0.614, 6.775], [0.904, 10.131, 6.5]]}}, "structure_relaxed_by_dft": {"cubic_cell_side_angstrom": 10.904, "positions_angstrom": {"Ga": [[8.682, 5.131, 3.891], [1.474, 8.86, 0.568]], "O": [[10.544, 10.455, 5.322], [0.529, 7.361, 1.298], [9.503, 7.933, 5.736], [2.556, 3.266, 6.449], [9.117, 6.566, 8.07], [0.714, 3.029, 9.013], [2.881, 4.354, 9.481], [6.59, 8.202, 8.536], [9.282, 1.088, 9.648], [7.563, 4.056, 5.351], [10.886, 2.792, 0.765], [5.686, 2.368, 6.717], [10.729, 2.617, 6.215], [5.74, 7.668, 1.535], [3.02, 5.706, 2.961], [7.924, 3.699, 0.457], [3.171, 8.14, 1.472], [2.441, 0.136, 6.275], [4.0, 2.47, 4.52], [6.895, 1.267, 4.763], [4.721, 6.693, 10.239], [9.27, 9.604, 8.235], [3.477, 1.258, 8.53], [2.375, 10.455, 1.22], [2.601, 2.209, 0.214], [8.436, 1.299, 7.019], [8.112, 9.584, 4.161], [7.515, 1.371, 1.418], [6.801, 5.01, 8.669], [0.179, 9.666, 2.601], [10.875, 10.146, 10.868], [4.948, 9.716, 10.518], [3.774, 10.397, 3.481], [7.804, 9.718, 10.848], [4.795, 4.944, 4.999], [1.762, 4.899, 0.818], [1.684, 8.023, 9.812], [7.654, 6.519, 0.056], [9.626, 8.117, 10.183], [1.875, 9.23, 4.86], [9.036, 3.781, 8.286], [4.865, 4.576, 0.752], [4.357, 5.397, 7.649], [10.235, 5.556, 10.406], [5.572, 2.8, 9.947], [9.586, 1.029, 3.003], [0.366, 7.119, 3.997], [1.47, 1.501, 3.809], [8.754, 8.204, 2.305], [6.346, 3.38, 2.869], [2.178, 5.77, 5.758], [1.034, 4.102, 3.773], [7.179, 9.801, 6.416], [5.257, 8.011, 4.488], [4.929, 0.031, 6.104], [7.289, 6.225, 3.588], [3.881, 8.06, 6.723], [0.377, 0.309, 7.85], [7.038, 6.659, 6.37], [6.359, 0.444, 8.514], [0.661, 5.753, 7.807], [9.832, 5.499, 2.298], [9.204, 3.395, 3.418], [9.73, 5.276, 5.525], [4.878, 1.061, 0.92], [0.772, 8.353, 7.165], [6.209, 9.957, 2.501]], "Sn": [[2.919, 4.233, 4.515], [9.959, 8.779, 3.913], [5.062, 6.617, 6.097], [0.274, 6.628, 5.928], [6.864, 8.094, 3.209], [2.414, 4.847, 7.609], [1.769, 10.598, 3.191], [9.453, 6.971, 0.956], [4.115, 6.384, 1.318], [9.134, 2.554, 1.593], [8.203, 5.036, 6.911], [4.951, 4.777, 9.529], [5.958, 2.833, 1.059], [6.296, 8.085, 10.428], [7.628, 0.34, 3.168], [3.918, 9.405, 5.27], [0.1, 7.096, 9.178], [5.923, 3.148, 4.762], [10.71, 2.388, 4.309], [10.112, 2.058, 8.007], [8.394, 4.94, 9.865], [0.967, 5.788, 2.514], [4.371, 9.95, 1.561], [4.852, 0.817, 9.806], [8.103, 8.207, 7.277], [3.741, 1.645, 6.591]], "W": [[1.445, 3.385, 10.691], [9.325, 10.158, 9.981], [6.808, 0.613, 6.761], [0.878, 10.094, 6.542]]}}, "run_times": ["r²SCAN response to a field in our DFT code, 4 runs (99 to 101 atoms): 32 to 42 s each on one H100."]}